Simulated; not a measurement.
{"material": "amorphous Si₀.₆Hf₀.₄O₂ on Ga₂AsP", "family": "amorphous insulators on silicon, germanium and other cubic channels", "design": {"channel": "Ga2AsP", "host": "Si", "guest": "Hf", "share": 0.4, "nitrogen": 0}, "what": "one periodic stack of amorphous Si₀.₆Hf₀.₄O₂ and Ga₂AsP(001), with two interfaces", "formula": "Ga48Hf18As20O102P20Si27", "method": "A stack is periodic, with two abrupt interfaces on Ga₂AsP(001), and has no native oxide, interlayer, hydrogen or fixed charge. Both of the channel's faces end in Ga. The insulator has just enough extra anions to take the electrons of the faces' cut bonds. The channel is an unstrained, ordered cell of eight atoms, and not a random alloy. The insulator was melted and quenched between the faces by the learned potential PET-MAD, with every mass set to 25 u, under restraints that keep the channel whole, its back bonds free of anions, the anions apart and the film unpolarised. Then r²SCAN relaxed it for up to about eight steps at one k-point, with the channel's inner planes held, and lined up the two sides by the potentials at their atoms. The insulator's edges are medians over 6 cells of the glass alone, which PET-MAD quenched and r²SCAN relaxed. They are from PBE0 with 1/ε∞ of exact exchange, in one snapshot of PET-MAD's zero-point and 300 K vibrations. The channel's edges are HSE06's at r²SCAN's lattice, with the valence edge raised as spin–orbit coupling raises r²SCAN's. The code is our DFT code, but for the channel's lattice and spin–orbit shift and the glass's ε∞, which are VASP's.", "check_against_measurements": {"summary": "This method failed its check, against internal photoemission from one group on 12 channels and photoemission from seven groups on silicon. Between channels, a change in the insulator's conduction edge over the channel's valence edge was 0.68 eV off (root mean square), where 0.5 was allowed and predicting no change gives 0.70. A change of insulator was 0.69 eV off for electrons, against 0.64, and 0.87 for holes, against 0.92. Without silica, both were about twice as far off as predicting no change. Against internal photoemission, the conduction edges of insulators other than silica lay 0.5 eV too low on silicon, on average, and 0.5 eV too high on germanium. Barriers for holes were 0.7 eV too high on average, and Al₂O₃'s and HfO₂'s on silicon 0.9 to 2.3 eV too high. Nine of the alloy channels weren't compared, SiGe among them. The channel's gap, which the barrier for electrons subtracts, is unchecked, as are the density, the permittivity and the bonds.", "properties": {}}, "caveats": ["The potential feels no long-range field, and it sets where the ions near the interface end up, and so the interface's dipole. Melting eight pairs again in r²SCAN moved their mean barriers by up to 0.7 eV, and the standard errors leave that out.", "A stack has a gap if r²SCAN gives it over 0.3 eV at its one k-point. The others are averaged in, and the mean is unsound if they are the majority.", "By our own rule, a cell is partly crystallised if its cations' strongest Bragg peak is over half a perfect crystal's. Glassy ones have 0.15 to 0.4 of it, and some lie between.", "The hybrid's gaps of these glasses can miss those of real films by about 2 eV either way. Silica's is 9.9 eV against a measured 8.9 (Afanas'ev and Stesmans, 2000)."], "this_stack": {"electron_barrier_ev": 2.591, "hole_barrier_ev": 3.574, "r2scan_gap_at_one_k_point_ev": 1.969}, "mean_of_all_stacks": {"electron_barrier_ev": 2.679, "hole_barrier_ev": 3.487, "percent_with_a_gap": 100.0}, "partly_crystallised": false, "strongest_bragg_peak_of_the_cations": 0.186, "mean_atom_of_the_channel_faces": {"bonds_to_insulator_anions": 1.938, "bonds_to_insulator_cations": 0.0, "bonds_along_the_face": 0.0, "share_with_under_four_bonds": 0.125}, "largest_force_left_ev_angstrom": 0.11, "quench_ps": 13.8, "structure_from_learned_potential": {"lattice_angstrom": [[11.115, 0.0, 0.0], [0.0, 11.115, 0.0], [0.0, 0.0, 32.724]], "sites_fractional": [["Ga", 0.9767, 0.995, 0.4243], ["Ga", 0.2723, 0.258, 0.4255], ["Ga", 0.0014, 0.4857, 0.416], ["Ga", 0.195, 0.7311, 0.4242], ["Ga", 0.5167, 0.0112, 0.4196], ["Ga", 0.779, 0.3078, 0.4293], ["Ga", 0.4938, 0.4867, 0.429], ["Ga", 0.7952, 0.7704, 0.4296], ["P", 0.1381, 0.3652, 0.381], ["As", 0.3769, 0.1229, 0.379], ["P", 0.116, 0.8821, 0.3816], ["As", 0.3713, 0.6322, 0.3895], ["P", 0.63, 0.3878, 0.3825], ["As", 0.8659, 0.1395, 0.3856], ["P", 0.6412, 0.8754, 0.3862], ["As", 0.8799, 0.6305, 0.3798], ["Ga", 0.0063, 0.2462, 0.3405], ["Ga", 0.2443, 0.9983, 0.3387], ["Ga", 0.0056, 0.7525, 0.338], ["Ga", 0.2519, 0.5036, 0.3412], ["Ga", 0.5114, 0.2556, 0.3399], ["Ga", 0.748, 0.0065, 0.3407], ["Ga", 0.5068, 0.7513, 0.3432], ["Ga", 0.7464, 0.5066, 0.3392], ["P", 0.125, 0.125, 0.2972], ["As", 0.375, 0.375, 0.2972], ["P", 0.125, 0.625, 0.2972], ["As", 0.375, 0.875, 0.2972], ["P", 0.625, 0.125, 0.2972], ["As", 0.875, 0.375, 0.2972], ["P", 0.625, 0.625, 0.2972], ["As", 0.875, 0.875, 0.2972], ["Ga", 0.0044, 0.0, 0.2547], ["Ga", 0.2456, 0.25, 0.2547], ["Ga", 0.0044, 0.5, 0.2547], ["Ga", 0.2456, 0.75, 0.2547], ["Ga", 0.5044, 0.0, 0.2547], ["Ga", 0.7456, 0.25, 0.2547], ["Ga", 0.5044, 0.5, 0.2547], ["Ga", 0.7456, 0.75, 0.2547], ["P", 0.125, 0.375, 0.2123], ["As", 0.375, 0.125, 0.2123], ["P", 0.125, 0.875, 0.2123], ["As", 0.375, 0.625, 0.2123], ["P", 0.625, 0.375, 0.2123], ["As", 0.875, 0.125, 0.2123], ["P", 0.625, 0.875, 0.2123], ["As", 0.875, 0.625, 0.2123], ["Ga", 0.0044, 0.25, 0.1698], ["Ga", 0.2456, 0.0, 0.1698], ["Ga", 0.0044, 0.75, 0.1698], ["Ga", 0.2456, 0.5, 0.1698], ["Ga", 0.5044, 0.25, 0.1698], ["Ga", 0.7456, 0.0, 0.1698], ["Ga", 0.5044, 0.75, 0.1698], ["Ga", 0.7456, 0.5, 0.1698], ["P", 0.125, 0.125, 0.1274], ["As", 0.375, 0.375, 0.1274], ["P", 0.125, 0.625, 0.1274], ["As", 0.375, 0.875, 0.1274], ["P", 0.625, 0.125, 0.1274], ["As", 0.875, 0.375, 0.1274], ["P", 0.625, 0.625, 0.1274], ["As", 0.875, 0.875, 0.1274], ["Ga", 0.0042, 0.9937, 0.0822], ["Ga", 0.2539, 0.2431, 0.087], ["Ga", 0.0063, 0.4936, 0.0833], ["Ga", 0.2491, 0.7463, 0.0862], ["Ga", 0.5082, 0.9986, 0.0842], ["Ga", 0.7534, 0.2453, 0.0841], ["Ga", 0.5015, 0.5038, 0.0851], ["Ga", 0.7519, 0.7483, 0.0837], ["P", 0.1354, 0.3578, 0.0441], ["As", 0.388, 0.1351, 0.0412], ["P", 0.1269, 0.8547, 0.0411], ["As", 0.3609, 0.6158, 0.0422], ["P", 0.6359, 0.3837, 0.046], ["As", 0.8767, 0.1194, 0.0374], ["P", 0.6251, 0.8706, 0.0418], ["As", 0.8867, 0.6251, 0.0385], ["Ga", 0.0378, 0.2234, 0.9994], ["Ga", 0.2592, 0.9863, 0.0102], ["Ga", 0.0521, 0.6908, 0.9926], ["Ga", 0.2542, 0.4589, 0.9956], ["Ga", 0.5025, 0.2904, 0.002], ["Ga", 0.7412, 0.9901, 0.9965], ["Ga", 0.5056, 0.7316, 0.005], ["Ga", 0.7274, 0.528, 0.0007], ["O", 0.9621, 0.0044, 0.7003], ["Hf", 0.9713, 0.648, 0.7166], ["Si", 0.0212, 0.8345, 0.7953], ["O", 0.2345, 0.3499, 0.9464], ["Hf", 0.0361, 0.8769, 0.5107], ["Si", 0.8866, 0.4387, 0.8442], ["Hf", 0.1361, 0.0072, 0.7188], ["O", 0.8928, 0.6478, 0.5858], ["O", 0.3872, 0.6272, 0.9309], ["O", 0.1559, 0.3914, 0.6906], ["O", 0.9872, 0.3303, 0.9576], ["O", 0.5698, 0.2964, 0.9487], ["Si", 0.5221, 0.7435, 0.5742], ["O", 0.7123, 0.9751, 0.7015], ["O", 0.122, 0.7326, 0.5528], ["O", 0.1642, 0.9974, 0.5289], ["Hf", 0.1274, 0.6123, 0.5042], ["Hf", 0.0775, 0.6745, 0.6083], ["Si", 0.6307, 0.0835, 0.843], ["O", 0.4129, 0.53, 0.6444], ["O", 0.4298, 0.3957, 0.8859], ["Si", 0.6524, 0.1869, 0.9291], ["Si", 0.3685, 0.9446, 0.9337], ["Si", 0.5023, 0.6919, 0.7274], ["O", 0.0393, 0.5138, 0.7487], ["O", 0.6969, 0.3963, 0.7802], ["Hf", 0.1791, 0.1461, 0.6207], ["Hf", 0.7627, 0.6435, 0.6311], ["Si", 0.7689, 0.2736, 0.79], ["O", 0.1364, 0.0886, 0.9783], ["O", 0.2099, 0.5329, 0.5975], ["O", 0.1121, 0.5874, 0.4422], ["O", 0.8372, 0.2389, 0.7478], ["O", 0.8321, 0.9574, 0.6329], ["O", 0.0128, 0.4763, 0.8241], ["O", 0.9477, 0.6849, 0.5052], ["Hf", 0.5444, 0.409, 0.7505], ["O", 0.2591, 0.7117, 0.6403], ["O", 0.5044, 0.2999, 0.6194], ["O", 0.5777, 0.7112, 0.5299], ["O", 0.6948, 0.4874, 0.6323], ["O", 0.1356, 0.5563, 0.9713], ["Hf", 0.1163, 0.4524, 0.9144], ["Si", 0.8048, 0.8688, 0.8485], ["O", 0.9295, 0.4209, 0.8933], ["O", 0.4675, 0.8762, 0.5811], ["O", 0.0045, 0.4963, 0.5418], ["O", 0.2043, 0.371, 0.8687], ["O", 0.5164, 0.988, 0.6527], ["Si", 0.2554, 0.7589, 0.6895], ["O", 0.6494, 0.079, 0.9613], ["O", 0.5526, 0.8064, 0.7024], ["O", 0.1516, 0.142, 0.9001], ["Si", 0.9538, 0.9408, 0.6056], ["Si", 0.3298, 0.6008, 0.6143], ["Hf", 0.3063, 0.2315, 0.9007], ["O", 0.4785, 0.2995, 0.5382], ["O", 0.0277, 0.0502, 0.4754], ["O", 0.2554, 0.1183, 0.7532], ["O", 0.2904, 0.2628, 0.5857], ["O", 0.6953, 0.6911, 0.4621], ["O", 0.0164, 0.5486, 0.652], ["O", 0.487, 0.4854, 0.8048], ["O", 0.9483, 0.7457, 0.7652], ["Si", 0.8061, 0.2816, 0.7006], ["Hf", 0.3476, 0.3811, 0.8263], ["Si", 0.9143, 0.8543, 0.9332], ["O", 0.3903, 0.0868, 0.9268], ["Si", 0.8318, 0.0228, 0.6779], ["O", 0.8584, 0.3041, 0.8276], ["O", 0.3508, 0.2045, 0.8409], ["O", 0.4114, 0.3412, 0.4446], ["O", 0.7354, 0.9939, 0.8566], ["Hf", 0.1504, 0.3779, 0.5598], ["O", 0.9147, 0.3672, 0.6841], ["O", 0.6021, 0.1641, 0.8835], ["O", 0.7759, 0.5292, 0.8422], ["O", 0.7547, 0.5544, 0.5271], ["O", 0.4822, 0.1032, 0.5801], ["O", 0.6754, 0.1708, 0.8052], ["O", 0.1083, 0.7599, 0.8264], ["Si", 0.0405, 0.4042, 0.6606], ["O", 0.4194, 0.4288, 0.9824], ["O", 0.3567, 0.6935, 0.7175], ["O", 0.8231, 0.8746, 0.9704], ["O", 0.4487, 0.851, 0.9068], ["O", 0.2348, 0.1722, 0.4709], ["O", 0.5094, 0.0755, 0.4688], ["O", 0.7904, 0.2368, 0.9233], ["Si", 0.4425, 0.9925, 0.6095], ["O", 0.5512, 0.5572, 0.7129], ["Hf", 0.2645, 0.2871, 0.7215], ["O", 0.5448, 0.6958, 0.7744], ["O", 0.6871, 0.266, 0.4722], ["O", 0.2222, 0.5581, 0.8104], ["Si", 0.1367, 0.1179, 0.5023], ["O", 0.5567, 0.5118, 0.4805], ["O", 0.1471, 0.6046, 0.8865], ["O", 0.1872, 0.1594, 0.6814], ["O", 0.0977, 0.2272, 0.533], ["O", 0.0742, 0.3266, 0.6191], ["O", 0.623, 0.7264, 0.6092], ["O", 0.1752, 0.7789, 0.4781], ["Hf", 0.5038, 0.4895, 0.9313], ["O", 0.771, 0.4567, 0.9521], ["Si", 0.1977, 0.6641, 0.8457], ["Si", 0.8611, 0.3581, 0.934], ["O", 0.2222, 0.9263, 0.9267], ["Si", 0.1211, 0.0332, 0.9301], ["O", 0.3308, 0.7176, 0.855], ["O", 0.2276, 0.4713, 0.5164], ["O", 0.4234, 0.35, 0.7033], ["O", 0.9299, 0.9098, 0.558], ["O", 0.1214, 0.7235, 0.7024], ["Si", 0.89, 0.5931, 0.5384], ["O", 0.3853, 0.9007, 0.9814], ["O", 0.5119, 0.0197, 0.8254], ["O", 0.7183, 0.7728, 0.8268], ["Hf", 0.5212, 0.2466, 0.4836], ["O", 0.808, 0.166, 0.6712], ["O", 0.6696, 0.3405, 0.7018], ["O", 0.4322, 0.2791, 0.7747], ["O", 0.0061, 0.7486, 0.9444], ["O", 0.9885, 0.9799, 0.9243], ["O", 0.0327, 0.0614, 0.6104], ["O", 0.204, 0.3636, 0.7778], ["O", 0.4982, 0.0267, 0.7343], ["Si", 0.6441, 0.6154, 0.4995], ["Si", 0.5677, 0.952, 0.698], ["O", 0.8443, 0.8151, 0.8923], ["O", 0.9082, 0.8696, 0.4543], ["O", 0.546, 0.6375, 0.8783], ["Si", 0.4396, 0.242, 0.5808], ["O", 0.4063, 0.654, 0.5772], ["O", 0.9018, 0.3986, 0.4472], ["O", 0.2581, 0.9028, 0.6935], ["O", 0.1054, 0.9272, 0.771], ["O", 0.9232, 0.9048, 0.8227], ["O", 0.0255, 0.8299, 0.6278], ["O", 0.5991, 0.6142, 0.9762], ["Hf", 0.6287, 0.623, 0.823], ["Si", 0.113, 0.4774, 0.7881], ["Hf", 0.4175, 0.102, 0.7822], ["O", 0.3014, 0.0202, 0.618], ["Si", 0.4246, 0.7131, 0.8926], ["Hf", 0.5473, 0.4223, 0.6577], ["O", 0.8204, 0.6772, 0.6857]]}, "structure_after_r2scan": {"lattice_angstrom": [[11.115, 0.0, 0.0], [0.0, 11.115, 0.0], [0.0, 0.0, 32.724]], "sites_fractional": [["Ga", 0.9805, 0.9983, 0.4236], ["Ga", 0.2719, 0.2592, 0.4249], ["Ga", 0.0008, 0.4851, 0.4173], ["Ga", 0.1943, 0.7317, 0.4251], ["Ga", 0.5152, 0.0034, 0.4178], ["Ga", 0.7738, 0.3095, 0.4301], ["Ga", 0.4944, 0.4874, 0.4291], ["Ga", 0.7963, 0.7754, 0.431], ["P", 0.1364, 0.3658, 0.3812], ["As", 0.3765, 0.122, 0.3787], ["P", 0.1169, 0.8822, 0.3817], ["As", 0.3695, 0.6316, 0.3898], ["P", 0.6295, 0.3895, 0.3821], ["As", 0.864, 0.1406, 0.3861], ["P", 0.6432, 0.8732, 0.3847], ["As", 0.8785, 0.6309, 0.3818], ["Ga", 0.005, 0.2458, 0.3407], ["Ga", 0.244, 0.9979, 0.3385], ["Ga", 0.0045, 0.7515, 0.3386], ["Ga", 0.2512, 0.504, 0.3413], ["Ga", 0.5118, 0.2555, 0.3401], ["Ga", 0.7484, 0.0069, 0.3404], ["Ga", 0.5061, 0.7498, 0.343], ["Ga", 0.7472, 0.5079, 0.3393], ["P", 0.125, 0.125, 0.2972], ["As", 0.375, 0.375, 0.2972], ["P", 0.125, 0.625, 0.2972], ["As", 0.375, 0.875, 0.2972], ["P", 0.625, 0.125, 0.2972], ["As", 0.875, 0.375, 0.2972], ["P", 0.625, 0.625, 0.2972], ["As", 0.875, 0.875, 0.2972], ["Ga", 0.0044, 0.0, 0.2547], ["Ga", 0.2456, 0.25, 0.2547], ["Ga", 0.0044, 0.5, 0.2547], ["Ga", 0.2456, 0.75, 0.2547], ["Ga", 0.5044, 0.0, 0.2547], ["Ga", 0.7456, 0.25, 0.2547], ["Ga", 0.5044, 0.5, 0.2547], ["Ga", 0.7456, 0.75, 0.2547], ["P", 0.125, 0.375, 0.2123], ["As", 0.375, 0.125, 0.2123], ["P", 0.125, 0.875, 0.2123], ["As", 0.375, 0.625, 0.2123], ["P", 0.625, 0.375, 0.2123], ["As", 0.875, 0.125, 0.2123], ["P", 0.625, 0.875, 0.2123], ["As", 0.875, 0.625, 0.2123], ["Ga", 0.0044, 0.25, 0.1698], ["Ga", 0.2456, 0.0, 0.1698], ["Ga", 0.0044, 0.75, 0.1698], ["Ga", 0.2456, 0.5, 0.1698], ["Ga", 0.5044, 0.25, 0.1698], ["Ga", 0.7456, 0.0, 0.1698], ["Ga", 0.5044, 0.75, 0.1698], ["Ga", 0.7456, 0.5, 0.1698], ["P", 0.125, 0.125, 0.1274], ["As", 0.375, 0.375, 0.1274], ["P", 0.125, 0.625, 0.1274], ["As", 0.375, 0.875, 0.1274], ["P", 0.625, 0.125, 0.1274], ["As", 0.875, 0.375, 0.1274], ["P", 0.625, 0.625, 0.1274], ["As", 0.875, 0.875, 0.1274], ["Ga", 0.0, 0.997, 0.0826], ["Ga", 0.2491, 0.2465, 0.0866], ["Ga", 0.0028, 0.4961, 0.0832], ["Ga", 0.2461, 0.7493, 0.0863], ["Ga", 0.5031, 0.0011, 0.0843], ["Ga", 0.7501, 0.2467, 0.084], ["Ga", 0.4995, 0.5039, 0.085], ["Ga", 0.7495, 0.7485, 0.0835], ["P", 0.1274, 0.3603, 0.0435], ["As", 0.3779, 0.1332, 0.0407], ["P", 0.1185, 0.8568, 0.0429], ["As", 0.3531, 0.6136, 0.0422], ["P", 0.6282, 0.3796, 0.0447], ["As", 0.8678, 0.1183, 0.0368], ["P", 0.6178, 0.8694, 0.0422], ["As", 0.8784, 0.6226, 0.0372], ["Ga", 0.0243, 0.2281, 0.9991], ["Ga", 0.2408, 0.992, 0.0093], ["Ga", 0.0464, 0.6941, 0.9941], ["Ga", 0.2441, 0.4605, 0.9938], ["Ga", 0.4919, 0.2837, 0.0013], ["Ga", 0.731, 0.9864, 0.9961], ["Ga", 0.5044, 0.7221, 0.0072], ["Ga", 0.7179, 0.5225, 0.9996], ["O", 0.9425, 0.0056, 0.6993], ["Hf", 0.951, 0.6581, 0.7181], ["Si", 0.9953, 0.8438, 0.7987], ["O", 0.2157, 0.3516, 0.9463], ["Hf", 0.0344, 0.8844, 0.5106], ["Si", 0.8537, 0.4137, 0.8412], ["Hf", 0.1139, 0.0102, 0.7206], ["O", 0.8842, 0.6563, 0.586], ["O", 0.3679, 0.615, 0.9341], ["O", 0.1458, 0.3978, 0.6911], ["O", 0.9651, 0.3377, 0.9577], ["O", 0.5498, 0.2841, 0.9462], ["Si", 0.5074, 0.7567, 0.5758], ["O", 0.6947, 0.974, 0.7017], ["O", 0.1149, 0.7352, 0.5545], ["O", 0.1616, 0.0043, 0.5299], ["Hf", 0.1214, 0.6177, 0.5055], ["Hf", 0.0672, 0.6785, 0.6097], ["Si", 0.6182, 0.0486, 0.8456], ["O", 0.4091, 0.5507, 0.6498], ["O", 0.4116, 0.3945, 0.8858], ["Si", 0.6364, 0.1745, 0.9285], ["Si", 0.3414, 0.9458, 0.9307], ["Si", 0.4828, 0.6907, 0.7333], ["O", 0.0072, 0.5125, 0.7465], ["O", 0.631, 0.2964, 0.7855], ["Hf", 0.1632, 0.1522, 0.6222], ["Hf", 0.7527, 0.6623, 0.631], ["Si", 0.751, 0.2187, 0.7912], ["O", 0.119, 0.0913, 0.9769], ["O", 0.2029, 0.5377, 0.602], ["O", 0.1117, 0.5882, 0.4432], ["O", 0.822, 0.2248, 0.7476], ["O", 0.8173, 0.9573, 0.6319], ["O", 0.9758, 0.4598, 0.8205], ["O", 0.9429, 0.6886, 0.5051], ["Hf", 0.5255, 0.3902, 0.7508], ["O", 0.2459, 0.7199, 0.6439], ["O", 0.4981, 0.3371, 0.614], ["O", 0.5612, 0.7214, 0.5316], ["O", 0.6868, 0.5066, 0.6362], ["O", 0.1208, 0.5565, 0.9707], ["Hf", 0.0902, 0.4497, 0.9151], ["Si", 0.7871, 0.8431, 0.8537], ["O", 0.9001, 0.4081, 0.8904], ["O", 0.4526, 0.8901, 0.5818], ["O", 0.9949, 0.5013, 0.5435], ["O", 0.1851, 0.3789, 0.8688], ["O", 0.4922, 0.9792, 0.6575], ["Si", 0.2397, 0.7617, 0.6934], ["O", 0.6308, 0.0687, 0.9615], ["O", 0.5368, 0.8057, 0.7092], ["O", 0.1288, 0.1559, 0.9001], ["Si", 0.9426, 0.9443, 0.6057], ["Si", 0.3203, 0.6107, 0.6186], ["Hf", 0.2897, 0.2361, 0.9012], ["O", 0.4595, 0.2837, 0.5364], ["O", 0.0323, 0.0578, 0.4742], ["O", 0.2326, 0.1174, 0.7545], ["O", 0.2801, 0.2695, 0.5893], ["O", 0.6916, 0.7211, 0.4671], ["O", 0.9983, 0.5515, 0.6533], ["O", 0.4691, 0.4774, 0.8035], ["O", 0.9321, 0.7485, 0.7683], ["Si", 0.7932, 0.2777, 0.7015], ["Hf", 0.3213, 0.3835, 0.8256], ["Si", 0.9092, 0.8563, 0.9344], ["O", 0.3722, 0.0865, 0.9224], ["Si", 0.8122, 0.0225, 0.6771], ["O", 0.8343, 0.2766, 0.8268], ["O", 0.3292, 0.2083, 0.8403], ["O", 0.4113, 0.3426, 0.4437], ["O", 0.6855, 0.9389, 0.8677], ["Hf", 0.1407, 0.3844, 0.5617], ["O", 0.9054, 0.3589, 0.6854], ["O", 0.6007, 0.15, 0.8814], ["O", 0.7333, 0.4909, 0.8355], ["O", 0.745, 0.568, 0.5278], ["O", 0.475, 0.1177, 0.5918], ["O", 0.7073, 0.0902, 0.8083], ["O", 0.0896, 0.7763, 0.8294], ["Si", 0.027, 0.4083, 0.6623], ["O", 0.4083, 0.4212, 0.9819], ["O", 0.3385, 0.693, 0.7213], ["O", 0.8126, 0.8698, 0.9705], ["O", 0.4163, 0.843, 0.9058], ["O", 0.2429, 0.1762, 0.4724], ["O", 0.5086, 0.0641, 0.4675], ["O", 0.775, 0.2254, 0.9265], ["Si", 0.4252, 0.9977, 0.6139], ["O", 0.5388, 0.5569, 0.7207], ["Hf", 0.2485, 0.2879, 0.7223], ["O", 0.5131, 0.7031, 0.7813], ["O", 0.6716, 0.2705, 0.4708], ["O", 0.1795, 0.5641, 0.8091], ["Si", 0.1387, 0.1243, 0.5025], ["O", 0.5525, 0.5323, 0.4789], ["O", 0.0954, 0.6018, 0.8851], ["O", 0.1664, 0.1621, 0.6829], ["O", 0.097, 0.2345, 0.5325], ["O", 0.0613, 0.3323, 0.6203], ["O", 0.6103, 0.7421, 0.6102], ["O", 0.1706, 0.7825, 0.4789], ["Hf", 0.4934, 0.4822, 0.9314], ["O", 0.7433, 0.4509, 0.9488], ["Si", 0.1606, 0.6629, 0.8469], ["Si", 0.8383, 0.3523, 0.9328], ["O", 0.197, 0.9353, 0.9206], ["Si", 0.0986, 0.0418, 0.928], ["O", 0.2992, 0.6942, 0.8588], ["O", 0.2217, 0.4788, 0.52], ["O", 0.4122, 0.3457, 0.7015], ["O", 0.9255, 0.9144, 0.5577], ["O", 0.1049, 0.7259, 0.705], ["Si", 0.8822, 0.6004, 0.5389], ["O", 0.3546, 0.9093, 0.9786], ["O", 0.4886, 0.0181, 0.8264], ["O", 0.7202, 0.7371, 0.8298], ["Hf", 0.5085, 0.2346, 0.4823], ["O", 0.785, 0.1657, 0.6703], ["O", 0.6628, 0.3494, 0.7038], ["O", 0.3897, 0.2812, 0.7722], ["O", 0.0186, 0.7729, 0.9482], ["O", 0.9644, 0.9901, 0.9228], ["O", 0.0176, 0.0673, 0.611], ["O", 0.1765, 0.3665, 0.777], ["O", 0.4828, 0.0317, 0.7376], ["Si", 0.6354, 0.6336, 0.5005], ["Si", 0.5499, 0.9504, 0.7022], ["O", 0.8482, 0.7937, 0.895], ["O", 0.9122, 0.875, 0.4544], ["O", 0.5211, 0.6328, 0.8805], ["Si", 0.4287, 0.252, 0.5826], ["O", 0.3933, 0.666, 0.5809], ["O", 0.899, 0.3977, 0.448], ["O", 0.2412, 0.9055, 0.6986], ["O", 0.0713, 0.9415, 0.7736], ["O", 0.8911, 0.9053, 0.8262], ["O", 0.014, 0.8343, 0.6286], ["O", 0.5892, 0.6099, 0.9762], ["Hf", 0.5986, 0.6133, 0.8253], ["Si", 0.0793, 0.4752, 0.7865], ["Hf", 0.3915, 0.1036, 0.7848], ["O", 0.283, 0.0239, 0.6202], ["Si", 0.3955, 0.7022, 0.8954], ["Hf", 0.5399, 0.4363, 0.6594], ["O", 0.8075, 0.6986, 0.6854]]}, "definitions": "The barrier for holes is the channel's valence edge less the insulator's, and that for electrons is the insulator's conduction edge less the channel's. By our own rule, the glass's valence edge passes over one filled level for every 20 anions, which in oxides usually puts it 0.2 to 0.7 eV under the highest, and with nitrogen can put it further. Its conduction edge passes over up to as many empty levels that are spread over fewer than ten atoms.", "run_times": ["r²SCAN and HSE06 on the channel's crystal in our DFT code (8 atoms): 49 s on 16 vCPUs (AMD EPYC).", "melt, quench and vibrations of the glass with PET-MAD, 6 runs (105 atoms): 2,410 to 2,754 s each on 4 vCPUs (AMD EPYC).", "r²SCAN relaxation of the glass in our DFT code, 6 runs (105 atoms): 123 to 707 s each on 16 vCPUs (AMD EPYC, Intel Xeon).", "levels of the glass in our DFT code, once with HSE06 and twice with dielectric-dependent PBE0, 6 runs (105 atoms): 325 to 522 s each on 16 vCPUs (AMD EPYC).", "melt and quench of the insulator on the channel with PET-MAD, 10 runs (235 atoms): 543 to 1,776 s each on 16 vCPUs (AMD EPYC, Intel Xeon).", "r²SCAN relaxation of the stack in our DFT code, 10 runs (235 atoms): 222 to 761 s each on 16 vCPUs (AMD EPYC, Intel Xeon)."]}